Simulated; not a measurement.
{"formula": "La4CoSnSb", "space_group": "Cmcm", "property": "Bader charges", "method": {"name": "r²SCAN, with Bader's analysis of the density", "program": "our DFT code", "known_error": "In our tests on over 100 crystals, our DFT code's and VASP's mean charges of an element differed by 0.01 e in the median, and by about 0.3 e at most, in perchlorates, where our DFT code's match a calculation with all the electrons."}, "notes": ["Sites are numbered by element in the order of the structure's list, and are given only where an element's atoms differ by 0.05 e or more.", "A Bader charge is not an oxidation state: in a salt it's usually smaller, and in an alloy it also counts how the atoms share the space.", "Our own script averages the atoms' charges, and gives any maximum of the density on a bond between two like atoms of a non-metal or metalloid to those atoms.", "Electrons between the atoms, as in an electride, count as an atom's unless the density has a maximum there.", "The values leave out spin–orbit coupling.", "The remaining notes are on the crystal's structure and ground state.", "r²SCAN puts the magnetic metals Cr, Fe and Co too low in energy beside many of their compounds, so one that has been made can seem unstable, most of all where that element is among its competing phases."], "values": {"mean_charges_e": {"La": 1.27, "Co": -1.33, "Sn": -1.94, "Sb": -1.79}, "charges_of_unlike_sites_e": {"La1": 1.49, "La2": 1.5, "La3": 1.04}, "mean_basin_volumes_Å3": {"La": 25.6, "Co": 20.0, "Sn": 49.6, "Sb": 48.5}}, "structure": {"cell": {"a": 7.057, "b": 17.707, "c": 7.064}, "sites": [["La", "4c", 0, 0.0756, 0.25], ["La", "4c", 0, 0.4218, 0.25], ["La", "8d", 0.25, 0.25, 0], ["Co", "4c", 0, 0.251, 0.25], ["Sn", "4c", 0, 0.8908, 0.25], ["Sb", "4c", 0, 0.6089, 0.25]], "relaxed_in": "r²SCAN", "starting_structure": "a calculated one from the Alexandria database"}, "ground_state": {"method": "r²SCAN", "program": "our DFT code", "energy_above_hull_meV_per_atom": 28, "magnetic_order": "none"}, "run_times": {"this_property": ["Our DFT code, r²SCAN single point with Bader charges (14 atoms, 200 k-points): 19 s on 16 vCPUs (AMD EPYC)."]}}